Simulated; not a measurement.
{"formula": "Be(H2PO2)2", "space_group": "P4_12_12", "property": "effective masses", "method": {"name": "r²SCAN+rVV10 without spin–orbit coupling or phonons, as the bare bands' conductivity masses, averaged over each edge's carriers at 300 K", "program": "The DFT code and BoltzTraP2 26.3.1"}, "notes": ["A carrier's mass is the harmonic mean over directions.", "The distance to the next band is the least at one k-point, among the states within 0.1 eV of the edge.", "The remaining notes are on the crystal's structure and ground state.", "The gap in r²SCAN+rVV10 is typically 20 to 30% too narrow, by our tests."], "caution": "Some of these results are doubtful; see the notes after them.", "structure": {"cell": {"a": 4.998, "c": 19.024}, "sites": [["Be", "4a", 0.01, 0.01, 0], ["H", "8b", 0.0075, 0.1623, 0.1851], ["H", "8b", 0.018, 0.4378, 0.3543], ["P", "8b", 0.0036, 0.4411, 0.1752], ["O", "8b", 0.0565, 0.2197, 0.9362], ["O", "8b", 0.0617, 0.7113, 0.9715]], "relaxed_in": "r²SCAN+rVV10", "starting_structure": "a measured one from the Crystallography Open Database"}, "values": {"electron_mass_mₑ": 3.8, "electron_masses_by_direction_mₑ": {"in the ab plane": 3.3, "along c": 5.0}, "electron_density_of_states_mass_mₑ": 3.8, "effective_density_of_conduction_states_at_300_K_per_cm3": 1.8e+20, "conduction_bottom_at": "Γ", "distance_to_the_next_conduction_band_eV": 0.0, "hole_mass_mₑ": 3.6, "hole_masses_by_direction_mₑ": {"in the ab plane": 10, "along c": 1.6}, "hole_density_of_states_mass_mₑ": 5.8, "effective_density_of_valence_states_at_300_K_per_cm3": 3.5e+20, "valence_top_at": "Γ", "distance_to_the_next_valence_band_eV": 0.0}, "ground_state": {"method": "r²SCAN+rVV10", "program": "dft", "energy_above_hull_meV_per_atom": 32, "magnetic_order": "none"}, "notes_on_the_results": {"notes": ["The remaining notes are on the crystal's structure and ground state.", "Its volume ends 6% smaller than in the measured structure from which it began. The calculation leaves out thermal and zero-point expansion."], "on_the_method": {"known_error": "We have no test on bands as narrow as its electrons' and holes', whose masses depend strongly on the functional, and whose real carriers often hop as small polarons."}}, "run_times": {"this_property": ["r²SCAN+rVV10 single point with band energies, 6 runs (44 atoms, 32 k-points): from 19 s (bands at 26 k-points) to 1.7 min (bands at 320 k-points) on 16 vCPUs (AMD EPYC), summing to 5.9 min.", "BoltzTraP2, band interpolation and Boltzmann transport (44 atoms, 12 bands, 583 irreducible k-points): 12 s on 4 vCPUs (AMD EPYC).", "Together these used 95 vCPU-minutes."]}}